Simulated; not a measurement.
{"formula": "Y2NiSi3", "space_group": "Fmmm", "property": "optical response and colour of a metal", "method": {"name": "r²SCAN", "program": "dft", "known_error": "In our tests on 21 metals, its reflectance near 633 nm missed the measured one by 4 percentage points in the median, but by 19 to 28 in copper, TiN and AuAl₂, and in an earlier test by 38 in VN."}, "notes": ["The spectrum is that of independent particles, without local fields or spin–orbit coupling. The free electrons' damping isn't calculated, but taken as 0.1 eV. The transitions between bands are smeared by 0.1 eV, and their lifetimes, which would smooth peaks and dips, are left out.", "A reflectance is a flat surface's at normal incidence, and the colour is that of its mirror reflection in daylight. They and ε are means over polarisations. The film is free-standing and has that mean ε, and the sunlight is AM1.5G. The sphere is far smaller than the wavelength, and a value for a range is a mean over photon energy.", "The lowest plasmon is taken as the first energy at which ε₁ rises through zero with an ε₂ under 2, or under 5 if that zero is sharp. The strongest peak of energy loss can lie far higher. Over 8 eV ε₁ often grazes zero, so the plasmon can be many eV wide, and another zero could have counted. Its energy hasn't been tested against measurement."], "structure": {"cell": {"a": 7.906, "b": 8.17, "c": 13.718}, "sites": [["Y", "8f", 0.25, 0.25, 0.25], ["Y", "8h", 0, 0.2454, 0], ["Ni", "8i", 0, 0, 0.3333], ["Si", "8i", 0, 0, 0.1716], ["Si", "16n", 0.241, 0, 0.4142]], "relaxed_in": "r²SCAN", "starting_structure": "a calculated one from the Alexandria database"}, "values": {"unscreened_plasma_energy_of_free_electrons_eV": 3.4, "least_unscreened_plasma_energy_over_polarisations_eV": 3.19, "polarisation_of_plasmon_and_onset": "along a", "lowest_plasmon_eV": 15.88, "interband_onset_eV": null, "reflectance_percent": {"450 nm": 43, "550 nm": 44, "633 nm": 51, "650 nm": 51}, "permittivity_at_633_nm": {"ε1": 4.0, "ε2": 19}, "interband_ε2": {"0.5 eV": 31, "0.75 eV": 21, "1 eV": 13, "1.25 eV": 14, "1.5 eV": 16, "2 eV": 18, "3 eV": 15, "5 eV": 11}, "colour_CIELAB": {"L*": 73, "a*": 4, "b*": 3, "C*": 5}, "sunlight_absorbed_by_an_opaque_piece_percent": 52, "daylight_through_a_10_nm_film_percent": 29, "width_of_hyperbolic_range_eV": 0.0, "absorption_of_a_small_sphere_in_water_um2_per_um3": {"400 to 700 nm": 13, "700 to 1350 nm": 5.6}, "mean_interband_ε2_from_800_to_2500_nm": 18}, "ground_state": {"method": "r²SCAN", "program": "dft", "energy_above_hull_meV_per_atom": 0, "magnetic_order": "none"}, "notes_on_the_results": {"notes": ["The free electrons' plasma energy is 3.40 eV (3.6 along a, 3.4 along b and 3.2 along c). The plasmon is given for light polarised along a, where the crystal conducts best. That polarisation's ε₁ first rises through zero at 0.91 eV, but with an ε₂ of 17 that is too damped to count as a plasmon. The lowest zero that is sharp, or has little loss, is the plasmon at 15.88 eV.", "Up to 8 eV, the mean ε₂ of the transitions between bands has a local peak of 21 at 1.8 eV. For light polarised along a, the ε₂ of the transitions between bands is already over 1 at 0.3 eV, the lowest energy that is looked at, so no onset is given. A clear window, in which it stays under 1 just above the plasmon, is looked for only where the plasmon lies under 5 eV.", "At 633 nm, depending on the polarisation, it reflects 56% along a, 47% along b and 49% along c, a contrast of 9 points.", "Between 0.5 and 5 eV, a small sphere of it in water absorbs with its most prominent peak at 0.97 eV, where its cross-section for each volume is 6.9 μm² per μm³ and ε is −2.2 + 10i for the polarisation that absorbs most. By 5 eV that cross-section has risen further, to 48. The sphere's plasmon needs ε₁ near −3.5 and a small ε₂.", "From 3.42 eV to 4.65 eV, ε₁ is negative for one polarisation and positive for another, and that is the widest of several such stretches. But to count as hyperbolic it has to be larger in size than ε₂ in both, and no such range is 0.05 eV wide. Within that stretch it comes nearest at 3.92 eV, where ε is −1.2 + 13i along a, 3.7 + 8.6i along b and −2.2 + 13i along c."]}, "run_times": {"this_property": ["r²SCAN single point with independent-particle optics (12 atoms, 288 k-points, 95 empty bands): 29 min on 4 vCPUs (AMD EPYC)."]}}